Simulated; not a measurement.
{"formula": "Pr3AlN", "space_group": "Pm-3m", "property": "optical response and colour of a metal", "method": {"name": "r²SCAN+rVV10", "program": "our DFT code", "known_error": "In our tests on 21 metals, its reflectance near 633 nm missed the measured one by 4 percentage points in the median, but by 19 to 28 in copper, TiN and AuAl₂, and in an earlier test by 38 in VN."}, "notes": ["The spectrum is that of independent particles, without local fields or spin–orbit coupling. The free electrons' damping isn't calculated, but taken as 0.1 eV. The transitions between bands are smeared by 0.1 eV, and their lifetimes, which would smooth peaks and dips, are left out.", "A reflectance is a flat surface's at normal incidence, and the colour is that of its mirror reflection in daylight. They and ε are means over polarisations. The film is free-standing and has that mean ε, and the sunlight is AM1.5G. The sphere is far smaller than the wavelength, and a value for a range is a mean over photon energy.", "The 4f electrons of Pr are held in the core, so every transition from or to them is missing.", "The lowest plasmon is taken as the first energy at which ε₁ rises through zero with an ε₂ under 2, or under 5 if that zero is sharp. The strongest peak of energy loss can lie far higher. Over 8 eV ε₁ often grazes zero, so the plasmon can be many eV wide, and another zero could have counted. Its energy hasn't been tested against measurement.", "The remaining notes are on the crystal's structure and ground state.", "Pr is calculated as trivalent, with its 4f electrons held in the core, so their moment and levels are left out. Its PAW file is pslibrary's, regenerated with an added f projector that was set by agreement with VASP."], "structure": {"cell": {"a": 5.028}, "sites": [["Pr", "3c", 0, 0.5, 0.5], ["Al", "1a", 0, 0, 0], ["N", "1b", 0.5, 0.5, 0.5]], "relaxed_in": "r²SCAN+rVV10", "starting_structure": "a calculated one from the Materials Project"}, "values": {"unscreened_plasma_energy_of_free_electrons_eV": 3.28, "lowest_plasmon_eV": 11.72, "interband_onset_eV": 0.6, "reflectance_percent": {"450 nm": 51, "550 nm": 59, "633 nm": 58, "650 nm": 56}, "permittivity_at_633_nm": {"ε1": 8.7, "ε2": 32}, "interband_ε2": {"0.5 eV": 0.09, "0.75 eV": 7.0, "1 eV": 14, "1.25 eV": 20, "1.5 eV": 18, "2 eV": 33, "3 eV": 11, "5 eV": 5.7}, "colour_CIELAB": {"L*": 81, "a*": -1, "b*": 6, "C*": 6}, "sunlight_absorbed_by_an_opaque_piece_percent": 49, "daylight_through_a_10_nm_film_percent": 19, "absorption_of_a_small_sphere_in_water_um2_per_um3": {"400 to 700 nm": 17, "700 to 1350 nm": 4.0}, "mean_interband_ε2_from_800_to_2500_nm": 13}, "ground_state": {"method": "r²SCAN+rVV10", "program": "our DFT code", "energy_above_hull_meV_per_atom": 0, "magnetic_order_without_4f_moments": "none"}, "notes_on_the_results": {"notes": ["The mean ε₁ first rises through zero at 0.61 eV, but with an ε₂ of 5.8 that is too damped to count as a plasmon. The lowest zero that is sharp, or has little loss, is the plasmon at 11.72 eV.", "Up to 8 eV, the mean ε₂ of the transitions between bands has local peaks of 33 at 2.0 eV, 9.8 at 3.8 eV and 5.0 at 6.5 eV. It first reaches 1 at 0.60 eV. A clear window, in which it stays under 1 just above the plasmon, is looked for only where the plasmon lies under 5 eV.", "Between 0.5 and 5 eV, a small sphere of it in water absorbs with its most prominent peak at 3.24 eV, where its cross-section for each volume is 52 μm² per μm³ and ε is −2.0 + 6.3i. By 5 eV that cross-section has risen further, to 93. The sphere's plasmon needs ε₁ near −3.5 and a small ε₂."]}, "run_times": {"this_property": ["Our DFT code, r²SCAN+rVV10 single point with independent-particle optics (5 atoms, 500 k-points, 51 empty bands): 73 s on 4 vCPUs (AMD EPYC)."]}}